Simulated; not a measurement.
{"formula": "NiAlTeO6", "space_group": "P4_2nm", "property": "band gap", "method": {"name": "HSE06, without phonons or spin–orbit coupling, but for the values that name the coupling", "program": "dft", "known_error": "In our tests on 44 magnetic insulators of 3d metals, HSE06 missed the measured gap, mostly an edge of absorption, by 0.7 eV on average, and was usually too wide."}, "notes": ["Whether the gap is direct is judged in the zone of the magnetic cell, which is twice as large as the crystal's primitive cell and folds its bands.", "HSE06 can hold up moments and open a false gap in a compound that is really a metal, as many with one d electron or a mixed valence are.", "That is with the moments along c, and is only an estimate, since a magnet's band edges may be other states in the two methods.", "The remaining notes are on the crystal's structure and ground state.", "r²SCAN+U can choose the wrong magnetic order, or give one to a crystal that really has none."], "caution": "The crystal's structure or ground state is in some doubt; see the notes after the results.", "structure": {"cell": {"a": 4.54, "c": 8.668}, "sites": [["Ni", "2a", 0, 0, 0], ["Al", "2a", 0, 0, 0.3308], ["Te", "2a", 0, 0, 0.6631], ["O", "4c", 0.1888, 0.1888, 0.4963], ["O", "4c", 0.1926, 0.1926, 0.1693], ["O", "4c", 0.194, 0.194, 0.8323]], "relaxed_in": "r²SCAN+U (U = 2.4 eV on Ni)", "starting_structure": "a calculated one from the Alexandria database"}, "values": {"band_gap_eV": 2.14, "gap_type": "indirect", "least_direct_gap_eV": 2.18, "band_gap_with_spin_orbit_eV": 2.14, "sizes_of_the_largest_moments_within_atomic_spheres_μB": {"Ni": 0.91}}, "ground_state": {"method": "r²SCAN+U", "program": "dft", "energy_above_hull_meV_per_atom": 57, "band_gap_eV": 0.58, "band_gap_with_spin_orbit_eV": 0.58, "magnetic_order": "antiferromagnetic"}, "notes_on_the_results": {"notes": ["Spin–orbit coupling doesn't change the gap in r²SCAN+U on this structure, and so is taken not to change HSE06's.", "The remaining notes are on the crystal's structure and ground state.", "Against the structure on which the magnetic orders were first compared, the lowest one's relaxation strains the crystal by up to 1.7%."]}, "run_times": {"this_property": ["HSE06 single point with band energies (36 atoms, 24 k-points, bands at 7 k-points, spin-polarised): 2.0 min on 16 vCPUs (AMD EPYC)."]}}